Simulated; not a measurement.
{"formula": "CePdSb2", "space_group": "P4/nmm", "property": "altermagnetism and spin splitting", "method": {"name": "r²SCAN", "program": "dft", "known_error": "Its classing of a given order agreed with a second analysis for all 137 antiferromagnets in our tests, so it is as sure as the calculated order and structure."}, "notes": ["In the calculated order, spins are opposed in half of the Ce–Ce pairs at 4.48 Å and in half at 5.86 Å. The real crystal's pattern can be another.", "The values leave out spin–orbit coupling.", "The remaining notes are on the crystal's structure and ground state.", "r²SCAN leaves the 4f electron of trivalent Ce at the Fermi level, which can make an insulator a metal. A partly filled 4f shell has several states in r²SCAN, and a calculation can end in one that is up to 0.1 eV per atom above the lowest.", "r²SCAN can give a metal moments that are too large, or that the real one lacks, and can choose the wrong order."], "structure": {"origin_choice": 2, "cell": {"a": 4.476, "c": 9.96}, "sites": [["Ce", "2c", 0.25, 0.25, 0.2474], ["Pd", "2a", 0.75, 0.25, 0], ["Sb", "2b", 0.75, 0.25, 0.5], ["Sb", "2c", 0.25, 0.25, 0.8483]], "relaxed_in": "r²SCAN", "starting_structure": "a calculated one from the Materials Project"}, "values": {"is_altermagnet": false, "largest_spin_moment_within_a_sphere_μB": 0.94}, "ground_state": {"method": "r²SCAN", "program": "dft", "energy_above_hull_meV_per_atom": 0, "magnetic_order": "antiferromagnetic"}, "notes_on_the_results": {"notes": ["It isn't an altermagnet, since a translation takes one spin's atoms to the other's, which makes the two spins' bands the same at every k-point. None of the orders that were searched is one."]}}